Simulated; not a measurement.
{"formula": "C16H6O8Pb2", "space_group": "C2/m", "property": "Seebeck coefficient against doping and temperature", "of": {"carriers": "holes"}, "method": {"name": "Boltzmann equation at a constant relaxation time, on HSE06's bands with spin–orbit coupling, as our own script fitted them to its levels and r²SCAN's", "program": "The DFT code and BoltzTraP2 26.3.1", "known_error": "In our only tests with gaps over 1 eV in r²SCAN, on three oxides and TiCoSb, whose gaps reach 2.2 eV, it fell short of all 14 measured coefficients, typically by a third. Our checks add no k-points between the lines that a note describes, so a value can occasionally be off by several times what they show, above all where many bands cross near an edge, as in a supercell."}, "notes": ["Each mass is that of one parabolic band with as many holes and the same conductivity or Seebeck coefficient.", "While one sign of carrier conducts, the coefficient depends on how the relaxation time changes with energy, and not on its length. The second set of values has scattering in proportion to the density of states, which in doped crystals missed measurements by more, nearly always falling short, and sometimes had the wrong sign.", "The highest power factor is sought among the dopings of 10¹⁷ to 10²¹ per cm³ that give the coefficient the carriers' own sign, and leave the Fermi level within 0.5 eV of the gap.", "Doping only moves the Fermi level in the static crystal's bands, which is crude at 10²¹ per cm³. Phonon drag and polarons are left out, and whether the crystal can be so doped or so heated isn't calculated.", "The remaining notes are on the crystal's structure and ground state.", "The gap in r²SCAN+rVV10 is typically 20 to 30% too narrow, by our tests."], "caution": "Some of these results are doubtful; see the notes after them.", "structure": {"cell": {"a": 9.13, "b": 18.686, "c": 4.608, "beta": 117.89}, "sites": [["Pb", "4g", 0, 0.2254, 0], ["H", "4i", 0.113, 0, 0.396], ["H", "8j", 0.0911, 0.3847, 0.7246], ["C", "4i", 0.1986, 0, 0.6556], ["C", "4i", 0.4344, 0, 0.3263], ["C", "8j", 0.1305, 0.4361, 0.8449], ["C", "8j", 0.1889, 0.1323, 0.6407], ["C", "8j", 0.2466, 0.4358, 0.1757], ["O", "8j", 0.1202, 0.1274, 0.3308], ["O", "8j", 0.2047, 0.1908, 0.7917]], "relaxed_in": "r²SCAN+rVV10", "starting_structure": "a measured one from the Crystallography Open Database"}, "values": {"net_doping_per_cm3": [1e+18, 1e+19, 1e+20, 1e+21], "seebeck_coefficient_microvolt_per_K": {"300 K": [602, 404, 205, 32], "600 K": [654, 456, 257, 63], "900 K": [682, 484, 285, 85]}, "seebeck_coefficient_with_scattering_by_density_of_states_microvolt_per_K": {"300 K": [595, 396, 196, 24], "600 K": [644, 446, 247, 62], "900 K": [675, 477, 278, 84]}, "seebeck_coefficient_by_axis_microvolt_per_K": {"best conducting": {"300 K": [601, 402, 203, 29], "600 K": [651, 452, 254, 59], "900 K": [678, 479, 280, 79]}, "second": {"300 K": [615, 416, 218, 50], "600 K": [677, 478, 280, 87], "900 K": [710, 511, 312, 116]}, "third": {"300 K": [null, null, null, null], "600 K": [null, null, null, null], "900 K": [null, null, null, null]}}, "conductivity_over_relaxation_time_1e18_per_ohm_m_s": {"300 K": [0.021, 0.21, 2.1, 14], "600 K": [0.018, 0.18, 1.7, 13], "900 K": [0.015, 0.15, 1.5, 11]}, "conductivity_over_relaxation_time_by_axis_1e18_per_ohm_m_s": {"best conducting": {"300 K": [0.056, 0.56, 5.5, 37], "600 K": [0.047, 0.47, 4.5, 32], "900 K": [0.039, 0.39, 3.8, 28]}, "second": {"300 K": [0.0068, 0.068, 0.68, 6.4], "600 K": [0.0067, 0.067, 0.66, 6.1], "900 K": [0.0064, 0.064, 0.63, 5.8]}, "third": {"300 K": [null, null, null, null], "600 K": [null, null, null, null], "900 K": [null, null, null, null]}}, "fermi_level_below_the_valence_band_top_eV": {"300 K": [-0.13, -0.07, 0.0, 0.14], "600 K": [-0.3, -0.18, -0.06, 0.13], "900 K": [-0.49, -0.31, -0.12, 0.12]}, "conductivity_mass_in_electron_masses": {"300 K": [1.3, 1.3, 1.4, 2.0], "600 K": [1.6, 1.6, 1.6, 2.2], "900 K": [1.9, 1.9, 1.9, 2.5]}, "seebeck_mass_in_electron_masses": {"300 K": [2.3, 2.3, 2.2, 1.1], "600 K": [1.7, 1.7, 1.7, 1.1], "900 K": [1.4, 1.4, 1.4, 1.0]}, "highest_power_factor_over_relaxation_time_1e10_W_per_m_K2_s": {"300 K": 8.8, "600 K": 13, "900 K": 15}, "doping_at_that_power_factor_per_cm3": {"300 K": 1e+20, "600 K": 2e+20, "900 K": 3e+20}, "seebeck_coefficient_at_that_power_factor_microvolt_per_K": {"300 K": 178, "600 K": 184, "900 K": 188}, "gap_of_these_bands_eV": 3.23}, "ground_state": {"method": "r²SCAN+rVV10", "program": "dft", "energy_above_hull_meV_per_atom": 172, "magnetic_order": "none"}, "notes_on_the_results": {"notes": ["The bands are r²SCAN's, corrected by a fit to HSE06's own levels at 37 k-points. Near the edges the fit misses a point that is left out of it by about 2 meV, on average.", "The bands have a gap of 3.23 eV, against a gap of 2.64 eV in r²SCAN with spin–orbit coupling.", "Within 0.3 eV of their top, the valence bands have maxima at the zone-boundary point k = (0.5, 0.5, −0.5) (one valley). Here k is in the reciprocal axes of the conventional cell. Valleys with a barrier of under 15 meV between them count as one. Where two bands cross, the interpolation can make the crossing look like a valley.", "The sums count the calculated bands' states within 1.2 eV of the band edges, with BoltzTraP2's limit on the Fermi function's argument (fd._FD_XMAX) set to 60. For the second set, our script finds the mean squared velocity at each energy in bins of 0.005 meV, on up to eight randomly shifted k-meshes.", "BoltzTraP2 interpolated the bands from 460 k-points that symmetry leaves distinct, and misses further points near the edges by about 1 meV. The crystal's lattice planes lie up to 9.3 Å apart, so each k-point near a band edge was put on a line of 12 across the zone, at right angles to those planes. As a check, the sums were repeated with lines of half as many, and with a Fourier series that is smoother from one line to the next, each time with other random shifts. That changes the given tables of Seebeck coefficients and conductivities by 1% or less, with a coefficient's size taken as at least 86 μV/K and at most 500. The values along an axis are null wherever it conducts under 2% as well as the best, since the fit's errors of a few meV can exceed the bands' own dispersion along it.", "The values without an axis are for grains of all orientations side by side. In so low a symmetry the axes are the conductivity's principal ones, which are found anew at each doping and temperature. It can conduct under 5% as well along the third as it does at best, so the coefficient there is of little use."]}, "run_times": {"this_property": ["r²SCAN single point (32 atoms, 36 k-points): 16 s on 4 vCPUs (AMD EPYC).", "r²SCAN single point (32 atoms, 120 k-points): 10 s on 16 vCPUs (AMD EPYC).", "r²SCAN single point with band energies, 3 runs (32 atoms, 36 k-points): from 9 s (bands at 33 k-points) to 14 s (bands at 99 k-points) on 16 vCPUs (AMD EPYC), summing to 32 s.", "r²SCAN+SOC single point with band energies, 6 runs (32 atoms, 36 k-points): from 15 s (bands at 7 k-points) to 46 s (bands at 67 k-points) on 16 vCPUs (AMD EPYC), summing to 3.5 min.", "Gaussian-process model of a hybrid's correction to the bands, 3 runs: 1 s each on 4 vCPUs (Intel Xeon), summing to 3 s.", "HSE06+SOC single point with band energies, 2 runs (32 atoms, 12 k-points, light settings): 2.4 min (bands at 12 k-points) and 2.7 min (bands at 18 k-points) on 16 vCPUs (AMD EPYC).", "r²SCAN+SOC single point with band energies, 3 runs (32 atoms, 36 k-points, bands at 71 k-points): 86 s to 2.3 min each on 16 vCPUs (Intel Xeon), summing to 5.3 min.", "BoltzTraP2, band interpolation and Boltzmann transport, 3 runs (32 atoms, 8 bands): from 9 s (460 irreducible k-points) to 13 s (312 irreducible k-points) on 4 vCPUs, summing to 33 s.", "BoltzTraP2, band interpolation and search for valleys (32 atoms, 8 bands, 253 irreducible k-points): 4 s on 4 vCPUs (Intel Xeon).", "Together these used 3.9 vCPU-hours."]}}